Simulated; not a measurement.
{"formula": "C20H30Br2Th", "space_group": "Fmm2", "property": "relaxed structure and formation energy", "method": {"name": "r²SCAN+rVV10", "program": "our DFT code", "known_error": "On molecular and organic crystals with hydrogen in our tests, none with a Hubbard U, it put 14 formation energies 0.1 eV per atom below their measured enthalpies, and made volumes 5% too small, on average. Its competing phases and elements may have used any of our builds. Put on one zero, their energies agreed within 0.13 meV per atom in nine of ten, but about one magnetic run in fifty ended in another state."}, "notes": ["The values with spin–orbit coupling rest on a further run, with no atom moved. All the others leave it out. In our tests on ThN and ThTe, the coupling raised the formation energy by 0.01 eV per atom in our DFT code, but by 0.06 and 0.03 in VASP.", "The hull is built from a list of measured and predicted phases of these elements, in the same method. Most of those were relaxed by a learned potential and then loosely by DFT, which in a few left the potential's cell as it was.", "In our tests the cohesive energies of Th to Cm missed by up to 1 eV per atom.", "The formation energy leaves out zero-point energy, which matters with so much hydrogen.", "The cohesive energy is relative to free atoms, and not to free molecules.", "An organic compound can lie far above the hull and still keep, since its bonds change only over high barriers.", "The groups are judged by their atoms' distances, and leave out bonds to metals.", "A label such as C1 counts that element's sites, in the structure's order.", "Our list of phases has no other structure of this formula, so none was compared.", "Thorium has no stable isotope, so this crystal is radioactive.", "In a crystal of molecules, the gap in r²SCAN+rVV10 was typically 35 to 45% narrower than by G₀W₀ in our tests."], "structure": {"cell": {"a": 14.859, "b": 17.413, "c": 8.083}, "sites": [["Th", "4a", 0, 0, -0.0017], ["C", "8c", 0, 0.1585, 0.0257], ["C", "8c", 0, 0.1895, 0.1984], ["C", "16e", 0.0479, 0.1136, 0.7725], ["C", "16e", 0.0773, 0.1418, 0.9285], ["C", "16e", 0.1076, 0.1001, 0.6268], ["C", "16e", 0.1727, 0.1609, 0.9692], ["H", "8c", 0, 0.2523, 0.1991], ["H", "16e", 0.0593, 0.1707, 0.2673], ["H", "16e", 0.0743, 0.0673, 0.5296], ["H", "16e", 0.1275, 0.1553, 0.5724], ["H", "16e", 0.1698, 0.0702, 0.6588], ["H", "16e", 0.1836, 0.1669, 0.1021], ["H", "16e", 0.1905, 0.2157, 0.9108], ["H", "16e", 0.22, 0.1178, 0.9234], ["Br", "8d", 0.1463, 0, 0.2214]], "relaxed_in": "r²SCAN+rVV10", "before_relaxation": {"source": "a measured one from the Crystallography Open Database", "space_group": "Fmm2", "cell": {"a": 15.018, "b": 17.517, "c": 8.226}, "sites": [["Th", "4a", 0, 0, 0], ["C", "8c", 0, 0.1574, 0.025], ["C", "8c", 0, 0.1892, 0.192], ["C", "16e", 0.0466, 0.1129, 0.778], ["C", "16e", 0.0743, 0.141, 0.931], ["C", "16e", 0.106, 0.0985, 0.632], ["C", "16e", 0.1709, 0.1587, 0.969], ["H", "8c", 0, 0.2439, 0.1863], ["H", "16e", 0.0522, 0.1721, 0.2484], ["H", "16e", 0.0793, 0.0608, 0.5636], ["H", "16e", 0.1139, 0.1451, 0.5725], ["H", "16e", 0.1636, 0.0805, 0.6681], ["H", "16e", 0.1823, 0.1524, 0.0828], ["H", "16e", 0.1839, 0.2103, 0.9374], ["H", "16e", 0.2081, 0.1244, 0.908], ["Br", "8d", 0.1417, 0, 0.2215]]}}, "values": {"formation_energy_eV_per_atom": -0.235, "energy_above_hull_meV_per_atom": 60, "cohesive_energy_eV_per_atom": 4.64, "band_gap_eV": 3.05, "gap_is_direct": false, "least_direct_gap_eV": 3.06, "density_g_per_cm3": 2.1, "volume_Å3_per_atom": 9.86, "magnetic_order": "none", "formation_energy_with_spin_orbit_eV_per_atom": -0.234, "band_gap_with_spin_orbit_eV": 3.01, "least_direct_gap_with_spin_orbit_eV": 3.02, "covalent_groups_of_non_metals_per_formula_unit": {"C10H15": 2}, "dimensions_of_bonding": 0, "is_polar": true, "nearest_neighbours_Å": {"C–H": 1.09, "C–C": 1.42, "Th–C": 2.77, "Th–Br": 2.82}, "neighbours": {"Th": "10 C (2 at 2.77 and 8 at 2.78 Å) and 2 Br at 2.82 Å [2 more C at 3.67 Å]", "C1, C3 and C4": "3 C at 1.42 to 1.50 Å and 1 Th at 2.77 to 2.78 Å", "C2, C5 and C6": "3 H at 1.09 to 1.10 Å and 1 C at 1.49 to 1.50 Å", "H1, H2, H3, H4, H5, H6, H7 and H8": "1 C at 1.09 to 1.10 Å", "Br": "1 Th at 2.82 Å"}, "lowest_mixture_of_other_formulas": [{"formula": "CH4", "space_group": "I-43m", "share_of_atoms": 0.66, "formation_energy_eV_per_atom": -0.258, "structure_is_from": "the Materials Project"}, {"formula": "C", "share_of_atoms": 0.245}, {"formula": "ThH2Br2", "space_group": "R-3m", "share_of_atoms": 0.094, "formation_energy_eV_per_atom": -1.315, "structure_is_from": "Alexandria"}], "energy_above_that_mixture_meV_per_atom": 60}, "measured": ["Measured at 150 K: a = 15.018 Å, b = 17.517 Å and c = 8.226 Å (Rabinovich et al., Acta Crystallographica C, 1997; COD 2006756). The relaxed volume is 3.4% smaller. In the measured cell, the relaxed fractional coordinates put every atom but H within 0.07 Å of its measured place, and every H within 0.31 Å. A measured place of H is often rough, above all where it was found with X-rays, which hardly see H and put it too near the atom that it is bonded to."], "notes_on_the_results": {"notes": ["DFT reaches this structure both by itself and after a learned potential has taken the relaxation's first steps. No distortion of lower symmetry was looked for, except any that an order of spins or orbitals brings, so the crystal may be unstable against one.", "The strongest bonds, judged by their lengths, form separate ThC₂₀H₃₀Br₂ groups, and the shortest contact between those is H–H at 2.13 Å. Between atoms other than H it is C–C at 3.55 Å.", "The formation energy is relative to fcc Th, graphite, H₂ molecules and solid Br₂.", "No moments survive from a start with parallel spins.", "The band gap is indirect, from a point near k = (0, 0, 0.42) to Γ. The least direct gap lies at Γ. Here k is in the reciprocal axes of the conventional cell."]}, "run_times": {"relaxation_and_ground_state": ["The learned potential PET-MAD, first guess at the structure, which DFT may not use (53 atoms): 34 s on 4 vCPUs (AMD EPYC).", "Our DFT code, r²SCAN+rVV10 single point, 3 runs (53 atoms, 3×3×3 k-mesh): from 9 s to 17 s (spin-polarised) on 16 vCPUs (AMD EPYC), summing to 41 s.", "Our DFT code, r²SCAN+rVV10 relaxation, 4 runs (53 atoms): from 20 s (96 k-points, 2 steps) to 34 s (3×3×3 k-mesh, 11 steps) on 16 vCPUs (AMD EPYC), summing to 97 s.", "Our DFT code, r²SCAN+rVV10 single point with band energies, 2 runs (53 atoms, 3×3×3 k-mesh): 16 s (bands at 32 k-points) and 22 s (bands at 52 k-points) on 16 vCPUs (AMD EPYC).", "Our DFT code, r²SCAN+rVV10+SOC single point with band energies (53 atoms, 3×3×3 k-mesh, bands at 10 k-points): 24 s on 16 vCPUs (AMD EPYC).", "Together these used 56 vCPU-minutes."]}}